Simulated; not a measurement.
{"formula": "Ba6Mg7H26", "space_group": "Immm", "property": "Seebeck coefficient against doping and temperature", "of": {"carriers": "electrons"}, "method": {"name": "Boltzmann equation at a constant relaxation time, on HSE06's bands with spin–orbit coupling, as our own script fitted them to its levels and r²SCAN's", "program": "The DFT code and BoltzTraP2 26.3.1", "known_error": "In our only tests with gaps over 1 eV in r²SCAN, on three oxides and TiCoSb, whose gaps reach 2.2 eV, it fell short of all 14 measured coefficients, typically by a third. Our checks add no k-points between the lines that a note describes, so a value can occasionally be off by several times what they show, above all where many bands cross near an edge, as in a supercell."}, "notes": ["Each mass is that of one parabolic band with as many electrons and the same conductivity or Seebeck coefficient.", "The values without an axis are for grains of all orientations side by side.", "While one sign of carrier conducts, the coefficient depends on how the relaxation time changes with energy, and not on its length. The second set of values has scattering in proportion to the density of states, which in doped crystals missed measurements by more, nearly always falling short, and sometimes had the wrong sign.", "The highest power factor is sought among the dopings of 10¹⁷ to 10²¹ per cm³ that give the coefficient the carriers' own sign, and leave the Fermi level within 0.5 eV of the gap.", "Doping only moves the Fermi level in the static crystal's bands, which is crude at 10²¹ per cm³. Phonon drag and polarons are left out, and whether the crystal can be so doped or so heated isn't calculated.", "The remaining notes are on the crystal's structure and ground state.", "The gap in r²SCAN is typically 20 to 30% too narrow, by our tests."], "structure": {"cell": {"a": 5.779, "b": 11.901, "c": 14.907}, "sites": [["Ba", "4i", 0, 0, 0.144], ["Ba", "8l", 0, 0.2407, 0.3525], ["Mg", "2b", 0, 0.5, 0.5], ["Mg", "4f", 0.2546, 0.5, 0], ["Mg", "4g", 0, 0.2415, 0], ["Mg", "4j", 0.5, 0, 0.2813], ["H", "4i", 0, 0, 0.4108], ["H", "4j", 0.5, 0, 0.129], ["H", "4j", 0.5, 0, 0.4132], ["H", "8l", 0, 0.2244, 0.127], ["H", "8n", 0.2497, 0.1147, 0], ["H", "8n", 0.2645, 0.3378, 0], ["H", "16o", 0.2311, 0.3878, 0.2455]], "relaxed_in": "r²SCAN", "starting_structure": "a calculated one from the Materials Project"}, "values": {"net_doping_per_cm3": [1e+18, 1e+19, 1e+20, 1e+21], "seebeck_coefficient_microvolt_per_K": {"300 K": [-560, -362, -169, -16], "600 K": [-623, -425, -227, -45], "900 K": [-659, -460, -263, -80]}, "seebeck_coefficient_with_scattering_by_density_of_states_microvolt_per_K": {"300 K": [-538, -340, -153, 7], "600 K": [-608, -410, -214, -8], "900 K": [-638, -439, -240, -33]}, "seebeck_coefficient_by_axis_microvolt_per_K": {"a": {"300 K": [-560, -362, -168, -12], "600 K": [-621, -422, -224, -37], "900 K": [-653, -455, -256, -67]}, "b": {"300 K": [-590, -392, -200, -23], "600 K": [-652, -454, -255, -57], "900 K": [-682, -484, -285, -90]}, "c": {"300 K": [-546, -347, -151, -12], "600 K": [-604, -406, -208, -48], "900 K": [-647, -449, -252, -92]}}, "conductivity_over_relaxation_time_1e18_per_ohm_m_s": {"300 K": [0.032, 0.32, 3.1, 22], "600 K": [0.029, 0.29, 2.8, 20], "900 K": [0.025, 0.25, 2.4, 17]}, "conductivity_over_relaxation_time_by_axis_1e18_per_ohm_m_s": {"a": {"300 K": [0.048, 0.48, 4.7, 32], "600 K": [0.043, 0.43, 4.2, 28], "900 K": [0.037, 0.36, 3.5, 24]}, "b": {"300 K": [0.017, 0.17, 1.8, 21], "600 K": [0.019, 0.19, 2.0, 19], "900 K": [0.019, 0.19, 1.9, 16]}, "c": {"300 K": [0.031, 0.31, 2.8, 13], "600 K": [0.024, 0.24, 2.3, 13], "900 K": [0.019, 0.19, 1.8, 12]}}, "fermi_level_above_the_conduction_band_bottom_eV": {"300 K": [-0.11, -0.05, 0.02, 0.24], "600 K": [-0.27, -0.15, -0.02, 0.22], "900 K": [-0.44, -0.26, -0.08, 0.19]}, "conductivity_mass_in_electron_masses": {"300 K": [0.88, 0.88, 0.91, 1.3], "600 K": [0.98, 0.98, 1.0, 1.4], "900 K": [1.1, 1.1, 1.2, 1.6]}, "seebeck_mass_in_electron_masses": {"300 K": [1.7, 1.7, 1.6, 0.52], "600 K": [1.4, 1.4, 1.3, 0.76], "900 K": [1.2, 1.2, 1.2, 0.93]}, "highest_power_factor_over_relaxation_time_1e10_W_per_m_K2_s": {"300 K": 8.9, "600 K": 16, "900 K": 20}, "doping_at_that_power_factor_per_cm3": {"300 K": 1e+20, "600 K": 2e+20, "900 K": 3e+20}, "seebeck_coefficient_at_that_power_factor_microvolt_per_K": {"300 K": -163, "600 K": -178, "900 K": -181}, "gap_of_these_bands_eV": 3.99}, "ground_state": {"method": "r²SCAN", "program": "dft", "energy_above_hull_meV_per_atom": 0, "magnetic_order": "none"}, "notes_on_the_results": {"notes": ["The bands are r²SCAN's, corrected by a fit to HSE06's own levels at 36 k-points. Near the edges the fit misses a point that is left out of it by about 4 meV, on average.", "The bands have a gap of 3.99 eV, against a gap of 3.55 eV in r²SCAN with spin–orbit coupling.", "Within 0.3 eV of their bottom, the conduction bands have minima at Γ (one valley).", "The sums count the calculated bands' states within 1.2 eV of the band edges, with BoltzTraP2's limit on the Fermi function's argument (fd._FD_XMAX) set to 60. For the second set, our script finds the mean squared velocity at each energy in bins of 0.005 meV, on up to eight randomly shifted k-meshes.", "BoltzTraP2 interpolated the bands from 933 k-points that symmetry leaves distinct, and misses further points near the edges by about 1 meV. The crystal's lattice planes lie up to 9.3 Å apart, so each k-point near a band edge was put on a line of 16 across the zone, at right angles to those planes. As a check, the sums were repeated with lines of half as many, with other random shifts. That changes the given tables of Seebeck coefficients and conductivities by 3% or less, with a coefficient's size taken as at least 86 μV/K and at most 500."]}, "run_times": {"this_property": ["r²SCAN+SOC single point with band energies, 7 runs (39 atoms, 24 k-points): from 18 s (bands at 6 k-points) to 67 s (bands at 65 k-points) on 16 vCPUs (AMD EPYC), summing to 4.9 min.", "Gaussian-process model of a hybrid's correction to the bands, 3 runs: 2 s each on 4 vCPUs (Intel Xeon), summing to 6 s.", "HSE06+SOC single point with band energies, 4 runs (39 atoms, 16 k-points, light settings): from 77 s (bands at 6 k-points) to 93 s (bands at 9 k-points) on 32 vCPUs (AMD EPYC), summing to 5.6 min.", "r²SCAN+SOC single point with band energies, 8 runs (39 atoms, 24 k-points): from 70 s to 4.2 min (both of those: bands at 88 k-points) on 16 vCPUs (Intel Xeon), summing to 23 min.", "BoltzTraP2, band interpolation and Boltzmann transport, 2 runs (39 atoms, 16 bands): 16 s (448 irreducible k-points) and 19 s (933 irreducible k-points) on 4 vCPUs (AMD EPYC).", "BoltzTraP2, band interpolation and search for valleys (39 atoms, 16 bands, 239 irreducible k-points): 2 s on 4 vCPUs (AMD EPYC).", "Together these used 10 vCPU-hours."]}}